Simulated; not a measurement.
{"formula": "Mo6Co7", "space_group": "R-3m", "property": "Bader charges", "method": {"name": "r²SCAN, with Bader's analysis of the density", "program": "our DFT code", "known_error": "In our tests on over 100 crystals, our DFT code's and VASP's mean charges of an element differed by 0.01 e in the median, and by about 0.3 e at most, in perchlorates, where our DFT code's match a calculation with all the electrons."}, "notes": ["Sites are numbered by element in the order of the structure's list, and are given only where an element's atoms differ by 0.05 e or more.", "A Bader charge is not an oxidation state: in a salt it's usually smaller, and in an alloy it also counts how the atoms share the space.", "Our own script averages the atoms' charges, and gives any maximum of the density on a bond between two like atoms of a non-metal or metalloid to those atoms.", "Electrons between the atoms, as in an electride, count as an atom's unless the density has a maximum there.", "The remaining notes are on the crystal's structure and ground state.", "r²SCAN puts the magnetic metals Cr, Fe and Co too low in energy beside many of their compounds, so one that has been made can seem unstable, most of all where that element is among its competing phases.", "r²SCAN can give a metal moments that are too large, or that the real one lacks, and can choose the wrong order."], "caution": "The crystal's structure or ground state is in some doubt; see the notes after the results.", "structure": {"cell": {"a": 4.756, "c": 25.549}, "sites": [["Mo", "6c", 0, 0, 0.1666], ["Mo", "6c", 0, 0, 0.3479], ["Mo", "6c", 0, 0, 0.4529], ["Co", "3a", 0, 0, 0], ["Co", "18h", 0.1681, 0.8319, 0.9243]], "relaxed_in": "r²SCAN", "starting_structure": "a measured one from the Crystallography Open Database"}, "values": {"mean_charges_e": {"Mo": 0.35, "Co": -0.3}, "charges_of_unlike_sites_e": {"Mo1": 0.33, "Mo2": 0.45, "Mo3": 0.28, "Co1": -0.21, "Co2": -0.32}, "mean_basin_volumes_Å3": {"Mo": 14.6, "Co": 11.3}}, "ground_state": {"method": "r²SCAN", "program": "our DFT code", "energy_above_hull_meV_per_atom": 83, "magnetic_order": "ferromagnetic", "kind_of_order_is_decided_in_this_method": false}, "notes_on_the_results": {"notes": ["The remaining notes are on the crystal's structure and ground state.", "The magnetic order is undecided, since the lowest states are too close to rank with confidence."]}, "run_times": {"this_property": ["Our DFT code, r²SCAN single point with Bader charges (13 atoms, 578 k-points, spin-polarised): 36 s on 16 vCPUs (AMD EPYC)."]}}